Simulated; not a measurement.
{"series": "Permittivity and gap: perovskite BaTiO₃ with 1 M for Ba and 1 Na for Ba in 8 formula units, in the lowest arrangement found, stress-free", "what_changes": "M", "about": "These values are gathered from the members' own records, and the series may have further members that aren't given here. A pair of members is compared in the methods that have both. The methods disagree on it if two put it in opposite orders, each by more than any stated margin, and it's otherwise too close to tell if one is within that margin. Signs are counted likewise. A percentage is null where the mean size is within the margin. Agreement between methods doesn't show that they're right.", "quantities": [{"quantity": "1000 over the mean static permittivity", "methods_and_checks": ["DFT in VASP at 0 K, in small ordered cells, from structures that the learned potential PET-MAD proposed. Each functional has its own relaxations. A ferroelectric cell's permittivity is that of one frozen domain. So a dopant or strain that makes it more polar can lower it here, and yet raise it at room temperature, by bringing the Curie point nearer. No such permittivity has a check against measurements. Of the checks against measurements that bear on such cells, r²SCAN+rVV10 passed 2 and missed 3, as the members' records say. It missed the check of changes with doping and alloying. A doped cell is one arrangement in one shape of cell, either of which can decide the sign of a change."], "members": [{"member": "Bi", "note": "By formal charges, its ions' shifts give a polarisation in µC/cm² of 36 in r²SCAN+rVV10, 35.1 in PBEsol and 30 in the LDA. Its own record lists a doubt.", "r²SCAN+rVV10": 3.0, "PBEsol": 3.9, "LDA": 3.1}, {"member": "La", "note": "By formal charges, its ions' shifts give a polarisation in µC/cm² of 21.6 in r²SCAN+rVV10, 21.5 in PBEsol and 15.9 in the LDA. Its own record lists a doubt.", "r²SCAN+rVV10": 10.7, "PBEsol": 10.1, "LDA": 5.3}], "agreement": {"margin": 0.3, "all methods": {"on_each_member's_sign": {"agree": 2, "disagree": 0}, "on_each_pair's_order": {"agree": 1, "disagree": 0}}, "PBEsol against r²SCAN+rVV10": {"on_each_member's_sign": {"agree": 2, "disagree": 0}, "on_each_pair's_order": {"agree": 1, "disagree": 0}, "mean_difference": 0.15, "mean_absolute_difference_as_percent_of_the_mean_size": 10.9, "mean_absolute_difference_in_changes_between_members_as_percent_of_their_mean_size": 19.5}, "LDA against r²SCAN+rVV10": {"on_each_member's_sign": {"agree": 2, "disagree": 0}, "on_each_pair's_order": {"agree": 1, "disagree": 0}, "mean_difference": -2.65, "mean_absolute_difference_as_percent_of_the_mean_size": 40.1, "mean_absolute_difference_in_changes_between_members_as_percent_of_their_mean_size": 71.4}}}, {"quantity": "the permittivity between fields of ±1 MV/cm along the most polarisable axis", "methods_and_checks": ["DFT in VASP at 0 K, in small ordered cells, from structures that the learned potential PET-MAD proposed. Each functional has its own relaxations. Of the checks against measurements that bear on such cells, r²SCAN+rVV10 passed none and missed 1, as the members' records say. A doped cell is one arrangement in one shape of cell, either of which can decide the sign of a change."], "members": [{"member": "Bi", "note": "The field switches it in r²SCAN+rVV10 and PBEsol. Its own record lists a doubt.", "r²SCAN+rVV10": 133.0, "PBEsol": 143.0, "LDA": 149.0}, {"member": "La", "note": "The field switches it in every functional. Its own record lists a doubt.", "r²SCAN+rVV10": 255.0, "PBEsol": 268.0, "LDA": 237.0}], "agreement": {"margin": 7.1, "all methods": {"on_each_member's_sign": {"agree": 2, "disagree": 0}, "on_each_pair's_order": {"agree": 1, "disagree": 0}}, "PBEsol against r²SCAN+rVV10": {"on_each_member's_sign": {"agree": 2, "disagree": 0}, "on_each_pair's_order": {"agree": 1, "disagree": 0}, "mean_difference": 11.5, "mean_absolute_difference_as_percent_of_the_mean_size": 5.9, "mean_absolute_difference_in_changes_between_members_as_percent_of_their_mean_size": 2.5}, "LDA against r²SCAN+rVV10": {"on_each_member's_sign": {"agree": 2, "disagree": 0}, "on_each_pair's_order": {"agree": 1, "disagree": 0}, "mean_difference": -1.0, "mean_absolute_difference_as_percent_of_the_mean_size": 8.8, "mean_absolute_difference_in_changes_between_members_as_percent_of_their_mean_size": 27.9}}}, {"quantity": "the gap, in eV", "methods_and_checks": ["DFT in VASP at 0 K, in small ordered cells, from structures that the learned potential PET-MAD proposed. Each functional has its own relaxations, but for the hybrids and any G₀W₀, which are on the r²SCAN+rVV10 structures. Of the checks against measurements that bear on such cells, HSE06 passed 1 and missed none, as the members' records say. A doped cell is one arrangement in one shape of cell, either of which can decide the sign of a change."], "members": [{"member": "Bi", "note": "Its own record lists a doubt.", "r²SCAN+rVV10": 2.21, "PBEsol": 1.85, "LDA": 1.84, "HSE06": 3.38, "dielectric-dependent hybrid": 3.37}, {"member": "La", "note": "Its own record lists a doubt.", "r²SCAN+rVV10": 2.59, "PBEsol": 2.2, "LDA": 2.04, "HSE06": 3.72, "dielectric-dependent hybrid": 3.68}], "agreement": {"margin": 0.02, "all methods": {"on_each_member's_sign": {"agree": 2, "disagree": 0}, "on_each_pair's_order": {"agree": 1, "disagree": 0}}, "PBEsol against r²SCAN+rVV10": {"on_each_member's_sign": {"agree": 2, "disagree": 0}, "on_each_pair's_order": {"agree": 1, "disagree": 0}, "mean_difference": -0.375, "mean_absolute_difference_as_percent_of_the_mean_size": 15.6, "mean_absolute_difference_in_changes_between_members_as_percent_of_their_mean_size": 7.9}, "LDA against r²SCAN+rVV10": {"on_each_member's_sign": {"agree": 2, "disagree": 0}, "on_each_pair's_order": {"agree": 1, "disagree": 0}, "mean_difference": -0.46, "mean_absolute_difference_as_percent_of_the_mean_size": 19.2, "mean_absolute_difference_in_changes_between_members_as_percent_of_their_mean_size": 47.4}, "HSE06 against r²SCAN+rVV10": {"on_each_member's_sign": {"agree": 2, "disagree": 0}, "on_each_pair's_order": {"agree": 1, "disagree": 0}, "mean_difference": 1.15, "mean_absolute_difference_as_percent_of_the_mean_size": 47.9, "mean_absolute_difference_in_changes_between_members_as_percent_of_their_mean_size": 10.5}, "dielectric-dependent hybrid against r²SCAN+rVV10": {"on_each_member's_sign": {"agree": 2, "disagree": 0}, "on_each_pair's_order": {"agree": 1, "disagree": 0}, "mean_difference": 1.13, "mean_absolute_difference_as_percent_of_the_mean_size": 46.9, "mean_absolute_difference_in_changes_between_members_as_percent_of_their_mean_size": 18.4}}}]}